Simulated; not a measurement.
{"formula": "Sc4PdPt2Ag", "space_group": "R-3m", "property": "Bader charges", "method": {"name": "r²SCAN, with Bader's analysis of the density", "program": "our DFT code", "known_error": "In our tests on over 100 crystals, our DFT code's and VASP's mean charges of an element differed by 0.01 e in the median, and by about 0.3 e at most, in perchlorates, where our DFT code's match a calculation with all the electrons."}, "notes": ["A Bader charge is not an oxidation state: in a salt it's usually smaller, and in an alloy it also counts how the atoms share the space.", "Our own script averages the atoms' charges, and gives any maximum of the density on a bond between two like atoms of a non-metal or metalloid to those atoms.", "Electrons between the atoms, as in an electride, count as an atom's unless the density has a maximum there.", "The values leave out spin–orbit coupling."], "values": {"mean_charges_e": {"Sc": 1.64, "Pd": -1.37, "Pt": -2.08, "Ag": -1.01}, "mean_basin_volumes_Å3": {"Sc": 10.7, "Pd": 23.3, "Pt": 28.4, "Ag": 22.6}}, "structure": {"cell": {"a": 4.683, "c": 22.958}, "sites": [["Sc", "6c", 0, 0, 0.1227], ["Sc", "6c", 0, 0, 0.373], ["Pd", "3a", 0, 0, 0], ["Pt", "6c", 0, 0, 0.2498], ["Ag", "3b", 0, 0, 0.5]], "relaxed_in": "r²SCAN", "starting_structure": "a calculated one from the Alexandria database"}, "ground_state": {"method": "r²SCAN", "program": "our DFT code", "energy_above_hull_meV_per_atom": 7, "magnetic_order": "none"}, "run_times": {"this_property": ["Our DFT code, r²SCAN single point with Bader charges (8 atoms, 784 k-points): 21 s on 4 vCPUs (AMD EPYC)."]}}